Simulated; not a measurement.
{"formula": "OsBr5", "space_group": "P-1", "property": "refractive index and optical absorption", "method": {"name": "r²SCAN+rVV10 by independent particles, moved to HSE06's gap, without excitons, local fields, phonons or spin–orbit coupling", "program": "dft", "known_error": "We have no test on magnets, and in our tests on 54 other crystals with direct gaps over 1.2 eV, it missed the refractive index measured below the gap by 3% on average."}, "notes": ["Spin–orbit coupling, which is left out, may change the gap and this spectrum.", "The onsets share the error of HSE06's gap. In our one test on a magnet of a 4d or 5d metal HSE06's gap was about 2 eV wider than the measured one, and in 44 magnetic insulators of 3d metals it missed by 0.7 eV on average.", "The remaining notes are on the crystal's structure and ground state.", "Without a U, the gap in r²SCAN+rVV10 of a compound with moments on an open d shell can be several times too narrow.", "With spin–orbit coupling a gap in r²SCAN+rVV10 is usually too narrow, so it needn't be nearer the real one than the gap without.", "The magnetic orders were compared without spin–orbit coupling, which is strong on Os, and can change which is lowest.", "r²SCAN+rVV10 can choose the wrong magnetic order, or give one to a crystal that really has none."], "caution": "Some of these results are doubtful; see the notes after them.", "structure": {"cell": {"a": 6.345, "b": 6.928, "c": 9.361, "alpha": 109, "beta": 90.65, "gamma": 116.96}, "sites": [["Os", "2i", 0.1038, 0.2128, 0.2154], ["Br", "2i", 0.0741, 0.8132, 0.5636], ["Br", "2i", 0.1205, 0.6117, 0.8484], ["Br", "2i", 0.2509, 0.1891, 0.9556], ["Br", "2i", 0.3158, 0.0121, 0.255], ["Br", "2i", 0.4539, 0.5852, 0.3389]], "relaxed_in": "r²SCAN+rVV10", "starting_structure": "a calculated one from the Open Quantum Materials Database"}, "values": {"refractive_index_at_long_wavelengths": 2.92, "electronic_permittivity": 8.52, "refractive_index_at_589_nm": 2.88, "refractive_index_at_589_nm_by_polarisation": {"at 24° from a": 3.05, "at 28° from c": 2.7, "at 50° from b": 2.94}, "birefringence_at_long_wavelengths": 0.321, "birefringence_at_589_nm": 0.353, "abbe_number": null, "onset_of_direct_absorption_at_1_per_μm_eV": 1.4, "onset_above_band_gap_eV": 0.04, "onset_of_direct_absorption_at_10_per_μm_eV": 1.56, "direct_absorption_at_589_nm_per_μm": 43, "efficiency_of_an_ideal_solar_cell_0.5_μm_thick_by_direct_absorption_percent": 32.3}, "ground_state": {"method": "r²SCAN+rVV10", "program": "dft", "energy_above_hull_meV_per_atom": 0, "magnetic_order": "antiferromagnetic"}, "notes_on_the_results": {"notes": ["Every transition is moved up by 0.74 eV, which makes the least direct gap 1.35 eV, as in HSE06. That is also its band gap.", "The transition across r²SCAN+rVV10's least direct gap is forbidden or nearly so: its Kane energy 2|p|²/m is under 0.01 eV. No transition at that point up to 3.0 eV higher has a mean Kane energy of 1 eV.", "The polarisations' onsets lie close together: their spread, from where one reaches 1 per μm to where all do, is 0.04 eV.", "Up to 8 eV, the mean ε₂, smoothed by 0.1 eV, has peaks of 13 at 1.9 eV, 4.3 at 4.4 eV and 5.3 at 6.1 eV.", "Light of 589 nm lies above the direct gap, so the index there is the real part of a complex one, which we haven't tested and which can change fast with the wavelength. The mean index doesn't rise from 656 nm to 486, where it is 3.40 and 1.99, so it has no Abbe number.", "Sunlight (AM1.5G) offers 34.6 mA/cm² above the band gap of 1.35 eV, of which a film 500 nm thick on a mirror, with no reflection at its front, absorbs 33.3. With only the radiative loss of a perfect absorber with that gap, a film's efficiency would be 32.3%. That is as uncertain as the absorption near the edge.", "The shift exceeds the gap that it corrects, so the strength of the absorption near the edge is uncertain. Where that absorption is strong, the index is uncertain too, even at long wavelengths. In a magnet one shift for all transitions is crude, and those within an ion's own shell, which colour many such crystals, are missing. If p, d or f levels of Os form a band edge, spin–orbit coupling mixes them, which can brighten a weak or forbidden transition, though not one that parity forbids.", "The remaining notes are on the crystal's structure and ground state.", "A non-collinear magnetic order, of which none was calculated, is likely to be lower."]}, "run_times": {"this_property": ["HSE06 single point with band energies (24 atoms, 12 k-points, bands at 8 k-points, spin-polarised): 72 s on 32 vCPUs (Intel Xeon).", "r²SCAN+rVV10 single point with independent-particle optics (24 atoms, 72 k-points, 36-point k-mesh for the optics, 243 bands, k·p interpolation between the k-points, spin-polarised): 2.8 min on 16 vCPUs (Intel Xeon).", "r²SCAN+rVV10 single point with independent-particle optics (24 atoms, 72 k-points, 1 k-point for the optics, 57 empty bands, spin-polarised): 1.9 min on 16 vCPUs (Intel Xeon).", "Together these used 1.9 vCPU-hours."]}}